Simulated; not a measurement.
{"material": "amorphous SiO₂/largely crystalline HfO₂ with an oxide layer of 75% Ba and 25% Ag", "family": "dipole layers between amorphous silica and largely crystalline hafnia", "design": {"dopant": "Ba", "codopant": "Ag", "share": 25}, "added_cations_1e14_per_cm2": {"Ag": 1.81, "Ba": 5.44}, "method": "Learned potentials made this structure. NEP89 quenched the two films, and PET-MAD relaxed them, and then, with every mass set to 25 u, melted the middle of the stack at 5000 K, held it at 3200 K for 4.5 ps, cooled it to 1400 K in 9 ps and then to 100 K, and relaxed it. r²SCAN at 500 eV (PAW, Γ point, dipole correction) then relaxed it for up to 12 steps, towards 0.12 eV/Å. Atoms tagged 0 stayed where the potentials put them, and those tagged 2 moved as one body. The undoped stacks' and crystalline oxides' values were calculated beforehand in the DFT code, with the same PAW files. A threshold shift is the vacuum step of a blank, which is the same stack with a layer of HfO₂, less this stack's.", "check_against_measurements": "This method missed its check: for six elements, differences between mean shifts were 0.32 V off, where 0.25 was allowed and predicting no change gives 0.44. That supports a large change's direction, and not its size. The other quantities are unchecked. No measured shift was compared for Ag. No measured shift was compared for Ba.", "limits": "There is no silicon channel, gate metal or fixed charge, and the layer was put at the interface by hand. The potentials have no explicit long-range electrostatics. PET-MAD's energies favour large dipoles more than r²SCAN's do, so it probably exaggerates differences between layers. The slab's free faces can set its gap. The melt's height is fixed by an assumed volume for each oxide, which the added thickness mostly repeats.", "note": "This is one small glass. Its step scatters from glass to glass by 0.6 to 1.2 V, depending on the layer, so only the mean of many is a prediction. A state's shares are as the DFT code divides it among the atoms, and another division would give other shares.", "zero_of_the_shifts": "The blank only adds HfO₂ to HfO₂, which should shift nothing, yet its vacuum step lies 0.26 ± 0.05 V from that of the stack with no layer, for an unknown cause. So the zero of these shifts is unsure by about that much, and those from the blank were mostly more negative than the measured ones.", "threshold_shift_of_all_cells_V": {"mean": -1.365, "standard_error": 0.095, "cells": 126, "mean_from_the_stack_with_no_layer": -1.102}, "r2SCAN": {"vacuum_step_hafnia_less_silica_eV": -1.003, "slab_gap_eV": 3.396, "highest_filled_state_shares": {"O": 0.48, "Si": 0.03, "Hf": 0.0, "Ba": 0.0, "Ag": 0.48}, "lowest_empty_state_shares": {"O": 0.53, "Si": 0.08, "Hf": 0.01, "Ba": 0.16, "Ag": 0.21}, "threshold_shift_V": -1.0, "largest_force_left_eV_per_angstrom": 0.388, "dopants": {"Ag": {"effective_coordination_number": 2.78, "oxygen_bond_angstrom": 2.271, "share_of_its_oxygens_on_Si": 0.5, "share_of_its_oxygens_on_Hf": 0.5}, "Ba": {"effective_coordination_number": 5.8, "oxygen_bond_angstrom": 2.687, "share_of_its_oxygens_on_Si": 0.54, "share_of_its_oxygens_on_Hf": 0.57}}, "Si_O_Si_bridges": 43, "oxygens_on_one_Si": 10, "O_O_bonds": 0}, "structure_from_the_learned_potentials": {"cell_angstrom": [10.5, 10.5, 30.0], "elements": "O O Si O Si Si Si O O O O Si O O O O O O O Si O Si O Si O Si Si O O Si O Si O O O O O Si O O Si O Si Si O O Si O O O O Si Si O O O Si O Si O O O O O O O O Si O Si Si O Hf O O Hf O Hf O O Hf O Hf O O O O O Hf Hf O O Hf O O O O Hf O O Hf O O O O O O O Hf Hf O O O O Hf O Hf O Hf Hf O O Hf Hf Hf O O Hf O O Hf O Hf O O O O Hf O Hf O O O O Ba O O Ba Ba Ba Ag O O Ag O Ba O Ba O", "tags": "011100011011011010010101011011011011110001000101111110110001100010011101221111111222212112211211212112111122122121222221122211212222211122112121111111111111111", "positions_angstrom": [[1.367, 3.552, 9.208], [8.992, 5.377, 11.536], [5.476, 4.682, 10.399], [3.043, 2.623, 11.049], [2.68, 0.043, 7.413], [1.785, 3.06, 7.712], [7.221, 2.867, 6.097], [4.344, 8.886, 13.406], [8.095, 7.745, 10.656], [1.906, 1.447, 7.645], [6.357, 9.415, 11.708], [3.841, 5.293, 15.06], [5.672, 4.278, 8.8], [2.081, 8.963, 14.785], [3.736, 4.899, 13.462], [3.459, 10.0, 8.759], [0.541, 2.674, 11.78], [0.466, 3.497, 6.787], [2.461, 7.602, 8.739], [0.809, 1.367, 12.786], [6.526, 1.433, 5.696], [3.092, 7.985, 13.97], [8.234, 2.994, 7.449], [7.624, 9.263, 10.657], [9.153, 5.465, 6.719], [3.045, 5.572, 12.146], [6.523, 3.924, 15.358], [6.089, 9.77, 6.93], [10.014, 1.244, 9.573], [4.728, 9.375, 11.899], [8.081, 5.749, 9.038], [10.322, 10.462, 10.403], [10.313, 1.468, 14.025], [5.876, 3.805, 6.31], [1.396, 0.297, 16.86], [2.579, 7.052, 12.724], [4.028, 5.288, 10.866], [1.628, 3.425, 10.807], [10.291, 7.312, 8.033], [7.688, 7.738, 7.508], [4.943, 3.433, 7.621], [8.909, 10.022, 11.242], [8.811, 6.591, 7.84], [9.366, 3.856, 6.567], [3.839, 0.305, 6.266], [3.972, 8.383, 10.879], [5.399, 0.698, 6.662], [1.69, 4.862, 11.604], [8.03, 4.088, 15.88], [6.601, 4.058, 13.682], [3.674, 6.954, 15.096], [7.985, 6.131, 10.614], [6.275, 2.791, 12.693], [5.242, 8.067, 8.72], [5.994, 3.322, 11.15], [2.369, 1.47, 13.314], [3.756, 8.474, 9.291], [8.5, 3.417, 5.178], [6.584, 8.789, 8.097], [4.12, 0.319, 11.592], [6.415, 5.866, 10.919], [1.533, 9.385, 7.117], [3.312, 3.668, 7.41], [7.314, 9.8, 9.146], [5.348, 5.081, 15.689], [0.505, 9.265, 9.51], [5.182, 1.82, 7.852], [1.199, 9.277, 16.185], [7.513, 1.811, 12.736], [3.592, 1.68, 12.259], [1.046, 8.33, 8.296], [0.759, 0.097, 11.776], [8.498, 9.639, 23.288], [5.0, 0.575, 24.815], [2.702, 4.592, 15.912], [1.49, 10.179, 18.978], [3.315, 9.258, 19.302], [5.04, 5.338, 19.542], [8.612, 6.806, 20.671], [3.666, 6.662, 18.915], [8.568, 0.158, 19.594], [10.245, 5.507, 23.006], [1.493, 4.388, 23.292], [3.248, 0.251, 23.003], [3.246, 5.499, 22.997], [1.706, 8.422, 17.454], [10.248, 0.256, 22.995], [9.225, 6.658, 17.928], [10.128, 2.938, 20.613], [6.748, 6.975, 24.388], [1.496, 0.573, 24.816], [1.462, 3.74, 21.081], [4.768, 0.248, 19.574], [1.493, 3.015, 24.766], [3.63, 3.921, 18.948], [4.971, 4.16, 21.196], [4.993, 3.017, 24.77], [8.339, 5.373, 19.224], [3.245, 2.973, 22.81], [1.414, 6.848, 20.494], [6.742, 2.682, 20.714], [8.495, 5.827, 24.822], [5.212, 9.36, 21.043], [2.837, 1.259, 19.457], [10.138, 9.139, 19.106], [1.411, 9.425, 21.071], [10.246, 8.23, 22.809], [6.747, 8.228, 22.805], [6.799, 7.948, 20.639], [10.247, 6.977, 24.394], [4.997, 5.826, 24.811], [5.036, 6.803, 21.031], [10.248, 2.98, 22.808], [6.721, 4.015, 19.167], [3.248, 6.972, 24.385], [3.247, 8.224, 22.801], [10.248, 1.723, 24.39], [6.749, 0.256, 22.998], [6.748, 1.721, 24.393], [3.274, 2.912, 20.613], [8.5, 9.352, 21.204], [8.498, 0.574, 24.816], [1.497, 9.638, 23.287], [3.247, 1.722, 24.394], [10.31, 7.984, 20.774], [6.591, 6.554, 18.997], [8.496, 8.269, 24.762], [3.245, 7.787, 20.637], [4.996, 8.267, 24.759], [8.499, 3.015, 24.764], [4.996, 4.384, 23.291], [6.748, 5.503, 23.0], [8.497, 4.39, 23.294], [10.149, 8.972, 15.83], [7.312, 8.999, 18.954], [8.487, 4.193, 21.116], [1.499, 8.267, 24.76], [4.998, 9.638, 23.287], [4.904, 1.713, 20.974], [8.708, 8.54, 17.286], [1.499, 5.826, 24.817], [8.731, 0.197, 17.522], [6.742, 2.977, 22.813], [9.886, 4.01, 18.896], [9.31, 4.025, 13.432], [0.038, 1.244, 19.444], [4.808, 2.226, 13.146], [5.053, 8.197, 17.084], [9.855, 2.277, 16.802], [3.504, 2.108, 16.55], [6.846, 0.972, 16.811], [5.839, 2.529, 15.762], [6.721, 1.083, 19.413], [8.213, 2.43, 9.934], [7.343, 8.576, 15.959], [8.336, 10.13, 13.97], [8.534, 1.677, 20.981], [1.449, 5.785, 17.977], [4.836, 0.195, 17.6]]}, "structure_after_r2SCAN": {"cell_angstrom": [10.5, 10.5, 30.0], "elements": "O O Si O Si Si Si O O O O Si O O O O O O O Si O Si O Si O Si Si O O Si O Si O O O O O Si O O Si O Si Si O O Si O O O O Si Si O O O Si O Si O O O O O O O O Si O Si Si O Hf O O Hf O Hf O O Hf O Hf O O O O O Hf Hf O O Hf O O O O Hf O O Hf O O O O O O O Hf Hf O O O O Hf O Hf O Hf Hf O O Hf Hf Hf O O Hf O O Hf O Hf O O O O Hf O Hf O O O O Ba O O Ba Ba Ba Ag O O Ag O Ba O Ba O", "tags": "011100011011011010010101011011011011110001000101111110110001100010011101221111111222212112211211212112111122122121222221122211212222211122112121111111111111111", "positions_angstrom": [[1.367, 3.552, 9.208], [8.822, 5.25, 11.548], [5.442, 4.799, 10.34], [3.088, 2.635, 11.048], [2.68, 0.043, 7.413], [1.785, 3.06, 7.712], [7.221, 2.867, 6.097], [4.442, 8.764, 13.347], [8.234, 7.741, 10.672], [1.906, 1.447, 7.645], [6.44, 9.383, 11.683], [3.739, 5.214, 14.792], [5.672, 4.278, 8.8], [2.086, 9.0, 14.424], [3.867, 4.975, 13.171], [3.459, 10.0, 8.759], [0.583, 2.684, 11.788], [0.466, 3.497, 6.787], [2.461, 7.602, 8.739], [0.869, 1.361, 12.747], [6.526, 1.433, 5.696], [3.077, 7.94, 13.752], [8.234, 2.994, 7.449], [7.699, 9.246, 10.627], [9.153, 5.465, 6.719], [3.037, 5.627, 11.93], [6.468, 4.052, 15.462], [6.089, 9.77, 6.93], [10.11, 1.293, 9.556], [4.819, 9.378, 11.884], [8.081, 5.749, 9.038], [10.38, 10.493, 10.374], [10.338, 1.456, 13.948], [5.876, 3.805, 6.31], [1.384, 0.125, 16.503], [2.536, 7.084, 12.482], [3.949, 5.404, 10.604], [1.654, 3.408, 10.789], [10.291, 7.312, 8.033], [7.688, 7.738, 7.508], [4.943, 3.433, 7.621], [8.953, 10.072, 11.183], [8.811, 6.591, 7.84], [9.366, 3.856, 6.567], [3.839, 0.305, 6.266], [4.0, 8.448, 10.865], [5.399, 0.698, 6.662], [1.671, 4.87, 11.523], [7.838, 4.422, 16.238], [6.746, 4.123, 13.806], [3.444, 6.846, 14.9], [7.946, 6.142, 10.604], [6.311, 2.954, 12.723], [5.242, 8.067, 8.72], [5.918, 3.544, 11.247], [2.426, 1.473, 13.293], [3.756, 8.474, 9.291], [8.5, 3.417, 5.178], [6.584, 8.789, 8.097], [4.266, 0.362, 11.666], [6.34, 6.039, 10.823], [1.533, 9.385, 7.117], [3.312, 3.668, 7.41], [7.314, 9.8, 9.146], [5.177, 5.115, 15.598], [0.505, 9.265, 9.51], [5.182, 1.82, 7.852], [1.189, 9.139, 15.81], [7.557, 1.978, 12.6], [3.675, 1.726, 12.271], [1.046, 8.33, 8.296], [0.831, 0.101, 11.734], [8.535, 9.298, 22.776], [5.037, 0.234, 24.303], [2.573, 4.356, 15.423], [1.527, 9.886, 18.59], [3.365, 8.975, 18.828], [5.069, 5.017, 19.008], [8.678, 6.454, 19.98], [3.72, 6.394, 18.418], [8.618, -0.144, 19.148], [10.282, 5.166, 22.494], [1.53, 4.047, 22.78], [3.285, -0.09, 22.491], [3.283, 5.158, 22.485], [1.684, 8.228, 17.034], [10.285, -0.085, 22.483], [9.381, 6.412, 17.333], [10.132, 2.682, 20.14], [6.784, 6.634, 23.876], [1.532, 0.232, 24.304], [1.492, 3.444, 20.59], [4.81, -0.044, 19.096], [1.53, 2.674, 24.254], [3.621, 3.633, 18.44], [4.992, 3.849, 20.679], [5.029, 2.676, 24.258], [8.326, 5.026, 18.385], [3.282, 2.632, 22.298], [1.482, 6.58, 20.011], [6.784, 2.389, 20.219], [8.532, 5.486, 24.31], [5.257, 9.01, 20.523], [2.866, 0.972, 18.984], [10.149, 8.859, 18.638], [1.426, 9.134, 20.584], [10.283, 7.889, 22.297], [6.783, 7.887, 22.293], [6.878, 7.579, 20.109], [10.284, 6.636, 23.882], [5.034, 5.484, 24.299], [5.119, 6.455, 20.516], [10.285, 2.639, 22.296], [6.695, 3.666, 18.643], [3.285, 6.631, 23.872], [3.284, 7.883, 22.289], [10.285, 1.382, 23.878], [6.785, -0.085, 22.486], [6.785, 1.38, 23.881], [3.303, 2.618, 20.121], [8.53, 8.996, 20.704], [8.535, 0.232, 24.304], [1.534, 9.297, 22.775], [3.284, 1.381, 23.882], [10.321, 7.63, 20.266], [6.6, 6.248, 18.408], [8.533, 7.928, 24.249], [3.344, 7.483, 20.137], [5.033, 7.926, 24.247], [8.536, 2.674, 24.251], [5.033, 4.043, 22.779], [6.785, 5.162, 22.488], [8.534, 4.049, 22.781], [10.17, 8.817, 15.375], [7.36, 8.686, 18.446], [8.478, 3.867, 20.576], [1.536, 7.926, 24.248], [5.035, 9.297, 22.775], [4.935, 1.411, 20.476], [8.757, 8.266, 16.824], [1.536, 5.485, 24.305], [8.723, -0.049, 17.044], [6.779, 2.636, 22.3], [9.961, 3.744, 18.388], [9.43, 4.16, 13.521], [0.061, 0.969, 18.994], [4.858, 2.322, 13.192], [5.163, 7.961, 16.65], [10.044, 1.968, 16.514], [3.498, 1.892, 16.186], [6.943, 1.0, 16.494], [5.854, 2.614, 15.769], [6.773, 0.752, 18.973], [8.421, 2.471, 10.306], [7.422, 8.242, 15.471], [8.305, 10.126, 13.855], [8.576, 1.367, 20.514], [1.492, 5.553, 17.56], [4.896, -0.025, 17.122]]}, "run_times": ["melt and quench of 2 cells with the learned potential PET-MAD, 64 runs (159 atoms): 2,078 to 5,082 s each on 4 vCPUs (AMD EPYC, Intel Xeon).", "r²SCAN relaxation, 126 runs (159 atoms): 127 to 819 s each on 16 vCPUs (AMD EPYC, Intel Xeon).", "HSE06 single point, 4 runs (159 atoms): 568 to 1,014 s each on 16 vCPUs (AMD EPYC, Intel Xeon)."]}